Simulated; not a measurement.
{"material": "amorphous SiO₂/largely crystalline HfO₂ with an oxide layer of 50% Ga and 50% Sn, at 3.6×10¹⁴ cations/cm²", "family": "thinner and thicker dipole layers between amorphous silica and largely crystalline hafnia", "design": {"dopant": "Sn", "codopant": "Ga", "share": 50, "cations": 4}, "added_cations_1e14_per_cm2": {"Ga": 1.81, "Sn": 1.81}, "method": "Learned potentials made this structure. NEP89 quenched the two films, and PET-MAD relaxed them, and then, with every mass set to 25 u, melted the middle of the stack at 5000 K, held it at 3200 K for 4.5 ps, cooled it to 1400 K in 9 ps and then to 100 K, and relaxed it. r²SCAN at 500 eV (PAW, Γ point, dipole correction) then relaxed it for up to 12 steps, towards 0.12 eV/Å. Atoms tagged 0 stayed where the potentials put them, and those tagged 2 moved as one body. The undoped stacks' and crystalline oxides' values were calculated beforehand in the DFT code, with the same PAW files. A threshold shift is the vacuum step of a blank, which is the same stack with a layer of HfO₂, less this stack's. The blank's layer has as many cations as this one. What HSE06 adds to the blank is taken from a blank with eight. No cell was tested for whether bonds still join the silica to the hafnia.", "check_against_measurements": "At this dose the method failed its check. With La, Al and Y, mean shifts from the blank were 0.165 V off, where predicting no shift gives 0.166, though the three came out in the measured order. From the stack with no layer, which wasn't the check's zero, they were 0.05 V off. The measured values were interpolated or scaled from other doses, and the other elements and quantities are unchecked at this one. No measured shift was compared for Ga. No measured shift was compared for Sn.", "limits": "There is no silicon channel, gate metal or fixed charge, and the layer was put at the interface by hand. The potentials have no explicit long-range electrostatics. PET-MAD's energies favour large dipoles more than r²SCAN's do, so it probably exaggerates differences between layers. The slab's free faces can set its gap. The melt's height is fixed by an assumed volume for each oxide, which the added thickness mostly repeats.", "note": "This is one small glass. Its step scatters from glass to glass by 0.6 to 1.2 V, depending on the layer, so only the mean of many is a prediction. A state's shares are as the DFT code divides it among the atoms, and another division would give other shares.", "zero_of_the_shifts": "The blank only adds HfO₂ to HfO₂, which should shift nothing, yet its vacuum step lies 0.21 ± 0.05 V from that of the stack with no layer, for an unknown cause. So the zero of these shifts is unsure by about that much, and those from the blank were mostly more negative than the measured ones.", "threshold_shift_of_all_cells_V": {"mean": 0.028, "standard_error": 0.079, "cells": 119, "mean_from_the_stack_with_no_layer": 0.277}, "r2SCAN": {"vacuum_step_hafnia_less_silica_eV": -1.09, "slab_gap_eV": 2.932, "highest_filled_state_shares": {"O": 0.96, "Si": 0.0, "Hf": 0.04, "Ga": 0.0, "Sn": 0.0}, "lowest_empty_state_shares": {"O": 0.54, "Si": 0.02, "Hf": 0.12, "Ga": 0.0, "Sn": 0.32}, "threshold_shift_V": -0.159, "largest_force_left_eV_per_angstrom": 0.14, "dopants": {"Ga": {"effective_coordination_number": 3.92, "oxygen_bond_angstrom": 1.849, "share_of_its_oxygens_on_Si": 0.38, "share_of_its_oxygens_on_Hf": 0.88}, "Sn": {"effective_coordination_number": 4.84, "oxygen_bond_angstrom": 2.043, "share_of_its_oxygens_on_Si": 0.22, "share_of_its_oxygens_on_Hf": 0.78}}, "Si_O_Si_bridges": 42, "oxygens_on_one_Si": 13, "O_O_bonds": 0}, "structure_from_the_learned_potentials": {"cell_angstrom": [10.5, 10.5, 28.0], "elements": "O O O O O O O O O O Si O O Si O Si O Si Si Si O O Si O Si Si O O O O O O O O O Si Si Si Si O O O O Si Si Si Si O O O O O O Si O Si Si Si O Si Si O O O Si O O O O O O O Hf O O Hf O O O Hf Hf O Hf O Hf Hf Hf Hf O Hf O O Hf O O O Hf Hf Hf O O O O O O O O O O O O Hf Hf O Hf Hf O O O Hf O O Hf O O O O O Hf O O O O O O Hf O O Hf O O O O Hf O O Ga Sn Sn O O Ga O O O", "tags": "00000010100110011001011100111000000101111111001101010010101110101011111111121122221111221121212211222221111222121122121111112121212212212211222211111111111", "positions_angstrom": [[5.554, 1.892, 6.341], [6.562, 4.452, 5.832], [10.26, 9.547, 7.778], [0.335, 1.472, 8.897], [4.855, 10.169, 7.705], [3.696, 0.195, 5.364], [9.878, 3.781, 11.631], [0.95, 10.071, 5.451], [2.736, 2.142, 12.897], [6.982, 8.707, 7.806], [5.445, 3.518, 6.635], [7.157, 7.378, 16.858], [4.481, 0.896, 11.329], [2.313, 3.588, 6.268], [0.058, 5.784, 8.044], [3.428, 7.557, 9.721], [1.806, 4.833, 12.103], [0.138, 5.9, 6.429], [1.889, 1.726, 8.5], [4.59, 5.521, 14.143], [4.656, 7.613, 8.61], [1.965, 7.342, 9.034], [0.231, 5.144, 11.893], [8.016, 3.778, 9.747], [2.177, 0.62, 5.825], [10.296, 10.442, 9.107], [8.432, 6.757, 14.732], [10.189, 0.521, 12.098], [7.998, 1.891, 11.58], [8.821, 9.131, 5.748], [3.919, 3.954, 6.177], [5.776, 3.847, 8.225], [0.394, 7.495, 6.079], [2.238, 0.575, 7.433], [6.264, 9.827, 5.565], [4.683, 9.787, 11.204], [7.304, 8.705, 6.193], [3.378, 2.072, 11.374], [0.999, 6.053, 9.297], [10.254, 8.398, 12.06], [8.85, 0.034, 9.858], [6.227, 5.582, 10.203], [3.432, 8.942, 10.567], [2.93, 4.876, 10.91], [7.601, 5.665, 6.275], [6.919, 4.729, 9.029], [8.709, 0.458, 11.427], [5.076, 9.238, 12.647], [7.612, 5.646, 7.897], [3.647, 6.32, 10.752], [9.173, 5.46, 5.828], [1.844, 9.687, 12.949], [2.057, 3.175, 7.816], [10.387, 9.056, 6.235], [0.865, 9.785, 10.194], [5.102, 0.3, 6.221], [6.532, 5.683, 11.783], [5.566, 8.991, 8.571], [2.002, 4.814, 9.584], [0.658, 9.71, 11.819], [8.339, 3.426, 11.292], [7.103, 7.134, 5.738], [5.2, 5.699, 12.664], [1.957, 2.213, 5.402], [7.016, 6.472, 15.513], [1.336, 4.87, 5.918], [5.845, 9.529, 10.068], [7.484, 6.935, 12.047], [7.33, 4.303, 12.26], [0.049, 6.134, 10.616], [2.564, 1.752, 9.985], [7.862, 9.882, 12.306], [3.121, 1.049, 17.985], [6.038, 1.324, 13.927], [9.698, 9.837, 17.631], [1.326, 7.259, 21.103], [3.071, 6.016, 14.211], [8.223, 1.903, 19.029], [8.325, 5.894, 22.579], [10.076, 4.594, 22.208], [4.828, 2.01, 21.106], [4.828, 5.891, 22.575], [9.965, 1.09, 18.436], [1.209, 4.447, 18.729], [8.662, 8.061, 13.102], [9.451, 4.877, 14.916], [6.574, 9.843, 22.205], [6.578, 4.598, 22.206], [6.397, 2.378, 16.636], [6.662, 6.254, 18.562], [6.574, 8.37, 20.813], [1.426, 1.546, 18.891], [1.325, 2.008, 21.107], [10.112, 5.793, 13.25], [1.324, 8.699, 22.628], [8.323, 0.641, 22.582], [3.17, 4.182, 18.447], [10.107, 5.644, 18.58], [10.073, 9.845, 22.206], [3.076, 3.12, 20.822], [10.076, 3.12, 20.82], [8.322, 8.7, 22.625], [4.829, 3.45, 22.632], [8.039, 4.627, 18.372], [10.021, 2.36, 16.957], [1.06, 4.137, 14.993], [10.374, 5.903, 16.5], [4.822, 0.641, 22.578], [10.076, 8.37, 20.816], [3.075, 8.372, 20.816], [2.968, 2.944, 16.878], [8.325, 7.258, 21.101], [8.583, 9.136, 16.128], [3.312, 9.634, 18.071], [4.824, 7.259, 21.101], [3.077, 4.594, 22.208], [3.055, 5.828, 17.239], [1.326, 5.89, 22.576], [4.83, 7.254, 18.937], [6.644, 3.063, 18.405], [8.684, 3.058, 14.453], [8.235, 0.445, 15.594], [2.261, 2.427, 14.822], [7.386, 4.871, 15.646], [8.326, 3.451, 22.632], [5.323, 4.655, 18.38], [10.073, 5.842, 20.62], [8.494, 7.036, 19.043], [8.326, 2.008, 21.108], [1.189, 7.184, 18.938], [1.325, 3.448, 22.636], [3.068, 0.592, 20.621], [4.608, 2.18, 18.901], [3.076, 5.843, 20.622], [10.071, 0.592, 20.623], [2.969, 7.744, 18.195], [4.825, 8.699, 22.629], [6.573, 0.593, 20.622], [6.539, 2.94, 14.802], [2.056, 8.029, 16.089], [1.322, 0.64, 22.58], [6.577, 5.843, 20.618], [6.578, 3.121, 20.819], [3.074, 9.846, 22.206], [5.485, 6.54, 15.058], [4.77, 3.961, 14.587], [9.526, 1.672, 15.357], [1.796, 5.994, 15.691], [1.477, 9.707, 14.919], [7.222, 8.824, 14.532], [3.918, 3.612, 11.104], [6.369, 10.121, 13.543], [10.085, 8.897, 14.848], [0.657, 1.201, 14.654], [2.724, 0.593, 15.859]]}, "structure_after_r2SCAN": {"cell_angstrom": [10.5, 10.5, 28.0], "elements": "O O O O O O O O O O Si O O Si O Si O Si Si Si O O Si O Si Si O O O O O O O O O Si Si Si Si O O O O Si Si Si Si O O O O O O Si O Si Si Si O Si Si O O O Si O O O O O O O Hf O O Hf O O O Hf Hf O Hf O Hf Hf Hf Hf O Hf O O Hf O O O Hf Hf Hf O O O O O O O O O O O O Hf Hf O Hf Hf O O O Hf O O Hf O O O O O Hf O O O O O O Hf O O Hf O O O O Hf O O Ga Sn Sn O O Ga O O O", "tags": "00000010100110011001011100111000000101111111001101010010101110101011111111121122221111221121212211222221111222121122121111112121212212212211222211111111111", "positions_angstrom": [[5.554, 1.892, 6.341], [6.562, 4.452, 5.832], [10.26, 9.547, 7.778], [0.335, 1.472, 8.897], [4.855, 10.169, 7.705], [3.696, 0.195, 5.364], [9.805, 3.787, 11.655], [0.95, 10.071, 5.451], [2.767, 2.144, 12.853], [6.982, 8.707, 7.806], [5.445, 3.518, 6.635], [7.14, 7.518, 16.731], [4.526, 0.91, 11.287], [2.313, 3.588, 6.268], [0.058, 5.784, 8.044], [3.445, 7.551, 9.743], [1.768, 4.77, 12.062], [0.138, 5.9, 6.429], [1.889, 1.726, 8.5], [4.576, 5.684, 14.091], [4.656, 7.613, 8.61], [1.974, 7.35, 9.062], [0.205, 5.123, 11.864], [7.987, 3.728, 9.737], [2.177, 0.62, 5.825], [10.296, 10.442, 9.107], [8.731, 6.989, 14.942], [10.285, 0.496, 12.054], [8.046, 1.802, 11.575], [8.821, 9.131, 5.748], [3.919, 3.954, 6.177], [5.776, 3.847, 8.225], [0.394, 7.495, 6.079], [2.238, 0.575, 7.433], [6.264, 9.827, 5.565], [4.74, 9.8, 11.214], [7.304, 8.705, 6.193], [3.411, 2.072, 11.346], [1.01, 6.055, 9.286], [10.471, 8.362, 11.988], [8.871, -0.045, 9.882], [6.29, 5.625, 10.208], [3.487, 8.926, 10.607], [2.921, 4.86, 10.895], [7.601, 5.665, 6.275], [6.919, 4.729, 9.029], [8.788, 0.384, 11.45], [5.184, 9.289, 12.653], [7.612, 5.646, 7.897], [3.643, 6.302, 10.763], [9.173, 5.46, 5.828], [1.995, 9.752, 12.857], [2.057, 3.175, 7.816], [10.387, 9.056, 6.235], [0.94, 9.811, 10.124], [5.102, 0.3, 6.221], [6.602, 5.66, 11.79], [5.566, 8.991, 8.571], [2.014, 4.814, 9.556], [0.8, 9.724, 11.747], [8.3, 3.349, 11.275], [7.103, 7.134, 5.738], [5.295, 5.875, 12.658], [1.957, 2.213, 5.402], [6.968, 6.916, 15.19], [1.336, 4.87, 5.918], [5.881, 9.524, 10.062], [7.725, 6.748, 12.113], [7.188, 4.144, 12.22], [0.033, 6.101, 10.587], [2.578, 1.756, 9.972], [8.026, 9.785, 12.384], [3.192, 1.08, 17.868], [6.166, 1.348, 13.844], [9.816, 9.86, 17.48], [1.383, 7.318, 20.919], [3.04, 6.151, 13.995], [8.28, 1.966, 18.847], [8.382, 5.952, 22.395], [10.133, 4.653, 22.024], [4.885, 2.069, 20.922], [4.885, 5.95, 22.391], [10.026, 1.134, 18.271], [1.27, 4.486, 18.605], [8.937, 7.953, 13.071], [9.411, 4.976, 14.912], [6.631, 9.902, 22.021], [6.636, 4.656, 22.022], [6.556, 2.621, 16.353], [6.7, 6.31, 18.341], [6.631, 8.429, 20.629], [1.468, 1.594, 18.723], [1.382, 2.067, 20.923], [10.106, 5.847, 13.213], [1.382, 8.758, 22.444], [8.381, 0.7, 22.398], [3.226, 4.242, 18.29], [10.185, 5.698, 18.423], [10.131, 9.904, 22.022], [3.134, 3.179, 20.638], [10.133, 3.179, 20.636], [8.38, 8.759, 22.441], [4.886, 3.509, 22.448], [8.088, 4.701, 18.017], [9.977, 2.341, 16.762], [1.083, 4.194, 14.902], [10.5, 5.97, 16.407], [4.879, 0.7, 22.394], [10.133, 8.429, 20.632], [3.133, 8.43, 20.632], [3.007, 2.975, 16.756], [8.382, 7.317, 20.917], [8.76, 9.0, 16.076], [3.418, 9.672, 17.902], [4.882, 7.318, 20.917], [3.134, 4.653, 22.024], [3.105, 5.858, 17.062], [1.384, 5.948, 22.392], [4.878, 7.295, 18.756], [6.71, 3.114, 18.181], [8.682, 3.129, 14.399], [8.258, 0.225, 15.326], [2.236, 2.492, 14.754], [7.301, 5.204, 15.021], [8.384, 3.51, 22.448], [5.376, 4.692, 18.242], [10.13, 5.9, 20.436], [8.547, 7.076, 18.852], [8.383, 2.067, 20.924], [1.25, 7.24, 18.762], [1.382, 3.507, 22.451], [3.125, 0.651, 20.437], [4.718, 2.187, 18.716], [3.133, 5.902, 20.438], [10.128, 0.651, 20.438], [3.037, 7.793, 18.005], [4.882, 8.758, 22.445], [6.63, 0.652, 20.438], [6.52, 3.124, 14.483], [2.137, 8.092, 15.951], [1.38, 0.699, 22.396], [6.634, 5.902, 20.434], [6.636, 3.18, 20.634], [3.131, 9.905, 22.022], [5.336, 6.724, 15.088], [4.697, 4.094, 14.459], [9.436, 1.62, 15.179], [1.845, 6.062, 15.519], [1.577, 9.779, 14.809], [7.167, 8.521, 14.429], [3.939, 3.622, 11.086], [6.517, 10.107, 13.571], [10.244, 8.93, 14.708], [0.657, 1.23, 14.583], [2.766, 0.644, 15.764]]}, "run_times": ["melt and quench of 2 cells with the learned potential PET-MAD, 64 runs (155 atoms): 1,915 to 4,981 s each on 4 vCPUs (AMD EPYC, Intel Xeon).", "r²SCAN relaxation, 128 runs (155 atoms): 108 to 999 s each on 16 vCPUs (AMD EPYC, Intel Xeon).", "HSE06 single point, 4 runs (155 atoms): 549 to 798 s each on 16 vCPUs (AMD EPYC, Intel Xeon)."]}